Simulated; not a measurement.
{"formula": "C20H10F2N2O2", "space_group": "P-1", "property": "doping limits", "method": {"name": "r²SCAN+rVV10 supercells of the charged native defects, at one k-point, corrected for their size, and set against HSE06's band edges", "program": "VASP 6.6.1, with our DFT code for the band edges and the permittivity, and pydefect 0.10.1 for the correction", "known_error": "Where two crystals' limits differed by 0.75 eV or more, the one with the lower value had reached the higher measured carrier density in 26 of 26 p-type pairs, mostly against three oxides, and 36 of 47 n-type ones, and in wide gaps the limits can be too hopeful by 0.7 eV or more."}, "notes": ["A limit is the Fermi level at which the first of these native defects costs nothing, and says nothing of whether a dopant dissolves or is shallow. The growth may be as rich in F as the element is at 0 K, and isn't limited by the hot gas.", "The remaining notes are on the crystal's structure and ground state.", "In a crystal of molecules, the gap in r²SCAN+rVV10 was typically 35 to 45% narrower than by G₀W₀ in our tests."], "caution": "Some of these results are doubtful; see the notes after them.", "values": {"host_band_gap_eV": 3.75, "p_type_limit_above_valence_band_eV": null, "n_type_limit_below_conduction_band_eV": 1.37, "growth_for_these_limits": "the only one that competing phases leave"}, "structure": {"cell": {"a": 6.849, "b": 7.443, "c": 8.296, "alpha": 108.5, "beta": 93.32, "gamma": 111.17}, "sites": [["C", "2i", 0.0596, 0.1546, 0.4293], ["C", "2i", 0.1539, 0.9564, 0.5742], ["C", "2i", 0.2147, 0.1098, 0.5039], ["C", "2i", 0.2203, 0.8485, 0.0526], ["C", "2i", 0.2322, 0.9234, 0.9203], ["C", "2i", 0.2595, 0.5975, 0.1671], ["C", "2i", 0.262, 0.6718, 0.029], ["C", "2i", 0.2844, 0.8288, 0.7645], ["C", "2i", 0.3116, 0.5728, 0.873], ["C", "2i", 0.3233, 0.6523, 0.7423], ["H", "2i", 0.106, 0.2756, 0.3756], ["H", "2i", 0.1834, 0.9278, 0.1728], ["H", "2i", 0.3405, 0.4346, 0.8548], ["H", "2i", 0.3829, 0.1936, 0.5095], ["H", "2i", 0.3623, 0.5795, 0.6207], ["O", "2i", 0.316, 0.9148, 0.6409], ["N", "2i", 0.263, 0.5391, 0.2805], ["F", "2i", 0.2003, 0.0967, 0.9431]], "relaxed_in": "r²SCAN+rVV10", "starting_structure": "a measured one from the Crystallography Open Database"}, "ground_state": {"method": "r²SCAN+rVV10", "program": "our DFT code", "energy_above_hull_meV_per_atom": 369, "magnetic_order": "none"}, "notes_on_the_results": {"notes": ["The limits are from vacancies of C, H, O, N and F; interstitial C, H, O, N and F; the antisites C on H, C on O, C on N, C on F, H on C, H on O, H on N, H on F, O on C, O on H, O on N, O on F, N on C, N on H, N on O, N on F, F on C, F on H, F on O and F on N. Of the sites of C and H, only three each were calculated. Net charges are in brackets, with any spin. The elements' usual charges are no guide here, so each is taken with its electrons paired at growing charges of both signs, up to one that is too great for it, and beyond 4 only as far as its ions' full charges lead. Unpaired electrons are tried where one of those states has a level for them. A listed state needn't be the defect's stable one anywhere in the gap, and at a high charge may include carriers that the host traps beside it. A defect that rebuilds its bonds in a way that wasn't calculated may cost less, which would make a limit too hopeful. The supercell has 108 atoms, and its images lie 9.4 Å apart. There, at one mean-value k-point, away from Γ, VASP relaxed 504 defect structures with PBEsol, and then, with r²SCAN+rVV10, each defect's best at each charge that it held. A relaxation stops, often at its first step in the second functional, once it is predicted to gain under 4 meV more in the first or 8 meV in the second, and that gain is counted. One that runs out of steps may have up to 50 meV left. The size correction (after Kumagai and Oba) uses a static permittivity of 2.7 to 4.6 by axis.", "Aligned by the mean electrostatic potential, HSE06's valence-band top lies 0.42 eV below r²SCAN+rVV10's, and its conduction-band bottom 0.39 eV above r²SCAN+rVV10's, whose gap is 2.95 eV with the supercell's settings. The chemical potentials are bounded by the crystal's competing phases, calculated in our DFT code with r²SCAN+rVV10 at 0 K, and by H₂, N₂ and O₂ at 1000 K and 1 bar, with free energies from CODATA and the NIST-JANAF tables. Any lower form of its own formula is ignored. These energies put the crystal 369 meV per atom above its competing phases of other formulas, so it is taken as level with them, which narrows the chemical potentials' range or fixes them. No growth is in equilibrium with so unstable a crystal. Its own atoms' chemical potentials are on average 0.37 eV higher than those that are used, and one element's may be many times that, which could shift a limit either way.", "p-type limit: not settled, since the whole cell rearranged around C on F (+), which might pin first. The structures that did settle put it at 0.72 eV or more, counted from the valence-band top into the gap. With the Fermi level at that value, N on C (+) costs nothing. This is with chemical potentials, counted from the elements at 0 K, of 0.00 eV for C, −0.51 eV for H, −2.18 eV for O, −0.55 eV for N and −3.19 eV for F, in equilibrium with elemental C, solid H₂O from the Materials Project, solid NH₄HF₂ from the Materials Project, solid NH₄HCO₃ from the Materials Project and solid NH₄F from our own calculations. By these energies the crystal can't form from H₂, N₂ and O₂ at 1000 K and 1 bar (−0.71 eV for H, −1.03 eV for N and −1.10 eV for O). The limit depends on how stable solid NH₄F really is, for which only a predicted structure was used.", "In that growth, with the Fermi level at the valence-band top, the formation energies, in the order in which the donors would pin it, are −0.72 eV for N on C (+), −0.23 eV for O on N (+), 0.33 eV for interstitial H (+), 0.58 eV for O on F (+), 0.60 eV for N on O (+), 0.63 eV for H on O (+), 1.04 eV for H on C (+), 3.01 eV for interstitial C (2+), 3.21 eV for N on F (2+), 1.90 eV for interstitial F (+), 2.05 eV for C on O (+, spin 1/2), 2.16 eV for F on C (+), 4.39 eV for C on O (2+), 2.20 eV for interstitial C (+, spin 1/2), 7.26 eV for F on C (3+), 2.43 eV for N on F (+, spin 1/2), 2.51 eV for O on H (+), 5.36 eV for F on C (2+, spin 1/2), 2.70 eV for F on O (+), 2.87 eV for the H vacancy (+), 3.00 eV for N on H (+, spin 1/2), 3.23 eV for C on H (+), 3.34 eV for the C vacancy (+, spin 1/2), 3.66 eV for interstitial N (+, spin 1) and 4.67 eV for C on N (+). Where a defect costs more at a greater charge, by these energies it never takes that charge with the Fermi level in the gap. For a lower form of the H vacancy (+), the N vacancy (+), interstitial O (2+), a lower form of C on H (+), H on N (2+), O on C (2+), a lower form of F on C (+) and F on N (2+) there is only a rough estimate from PBEsol, by which each would pin the Fermi level later. N on C (+) has 1 H at 1.04 Å, where C had 1 H at 1.08 Å.", "n-type limit: 1.37 eV, counted from the conduction-band bottom into the gap. With the Fermi level there, O on F (−) costs nothing. This is in the same growth. The limit depends on how stable solid NH₄F really is, for which only a predicted structure was used.", "In that growth, with the Fermi level at the conduction-band bottom, the formation energies, in the order in which the acceptors would pin it, are −1.37 eV for O on F (−), −0.85 eV for interstitial H (−), −0.54 eV for N on O (−), −0.52 eV for H on C (−), −0.51 eV for O on H (−), −0.03 eV for F on C (−), 0.43 eV for interstitial O (2−), 0.35 eV for the F vacancy (−), 0.77 eV for N on H (2−), 0.56 eV for N on H (−, spin 1/2), 0.62 eV for interstitial F (−), 0.72 eV for O on N (−), 1.68 eV for O on C (2−), 0.89 eV for the C vacancy (−, spin 1/2), 0.89 eV for O on C (−, spin 1/2), 0.92 eV for H on O (−), 1.00 eV for N on F (−, spin 1/2), 1.99 eV for F on N (2−), 2.12 eV for N on F (2−), 1.08 eV for the H vacancy (−), 2.29 eV for the C vacancy (2−), 2.44 eV for C on H (2−, spin 1/2), 2.45 eV for interstitial N (2−, spin 1/2), 1.30 eV for C on O (−, spin 1/2), 1.33 eV for F on N (−, spin 1/2), 1.39 eV for N on C (−), 4.17 eV for interstitial N (3−), 1.49 eV for C on N (−), 3.02 eV for C on O (2−), 1.59 eV for C on H (−), 4.83 eV for C on H (3−), 3.33 eV for interstitial C (2−), 1.74 eV for H on N (−, spin 1/2), 3.52 eV for H on N (2−), 1.85 eV for C on F (−), 1.94 eV for interstitial N (−), 2.19 eV for F on O (−) and 2.80 eV for the N vacancy (−, spin 1). Where a defect costs more at a greater charge, by these energies it never takes that charge with the Fermi level in the gap. For interstitial C (−), interstitial O (−) and H on C (3−) there is only a rough estimate from PBEsol, by which each would pin the Fermi level later. O on F (−) has 1 C at 1.28 Å, where F had 1 C at 1.34 Å.", "HSE06 often falls short in a gap this wide. DD-RSH-CAM, a hybrid whose exact exchange follows the crystal's screening in r²SCAN, puts the band edges 5.4 eV apart, by our DFT code and without spin–orbit coupling. In oxides that is often 0.5 eV or more too wide. With its edges in place of HSE06's, the same defects would give an n-type limit of 2.15 eV. In our tests on four oxides and nitrides, published n-type limits lay within about 0.2 eV of DD-RSH-CAM's, and three p-type ones between the two hybrids'.", "The C vacancy (2+), the C vacancy (4+), the C vacancy (3+), the H vacancy (3+), the H vacancy (2+), the O vacancy (2+), the O vacancy (+), the N vacancy (3+), the N vacancy (2+), the F vacancy (+), interstitial C (4+), interstitial C (3+), interstitial H (3+), interstitial H (2+), interstitial O (4+), interstitial O (3+), interstitial N (3+), interstitial N (2+), interstitial F (3+), interstitial F (2+), C on H (3+), C on H (2+), C on O (4+), C on O (3+), C on N (3+), C on N (2+), C on F (3+), H on C (3+), H on C (2+), H on O (3+), H on O (2+), H on N (4+), H on N (3+), H on F (2+), H on F (+), O on C (4+), O on C (3+), O on H (3+), O on H (2+), O on N (3+), O on N (2+), O on F (3+), O on F (2+), N on C (3+), N on C (2+), N on H (2+), N on O (3+), N on O (2+), N on F (4+), N on F (3+), F on H (2+), F on H (+), F on O (3+), F on O (2+) and F on N (4+) are left out, since each doesn't hold that charge here, and takes electrons from the valence band or from distant atoms. The C vacancy (4−), the C vacancy (3−), the H vacancy (3−), the H vacancy (2−), the O vacancy (2−), the O vacancy (−), the N vacancy (3−), the N vacancy (2−), the F vacancy (3−), the F vacancy (2−), interstitial C (4−), interstitial C (3−), interstitial H (3−), interstitial H (2−), interstitial O (4−), interstitial O (3−), interstitial F (3−), interstitial F (2−), C on H (5−), C on H (4−), C on O (4−), C on O (3−), C on N (3−), C on N (2−), C on F (3−), C on F (2−), H on O (3−), H on O (2−), H on N (4−), H on N (3−), H on F (2−), H on F (−), O on C (4−), O on C (3−), O on H (3−), O on H (2−), O on N (3−), O on N (2−), O on F (3−), O on F (2−), N on C (3−), N on C (2−), N on H (4−), N on H (3−), N on O (3−), N on O (2−), N on F (4−), N on F (3−), F on C (3−), F on C (2−), F on H (2−), F on H (−), F on O (3−), F on O (2−), F on N (4−) and F on N (3−) are left out, since each doesn't hold that charge here, and gives electrons to the conduction band or to distant atoms. Whether a defect holds a charge was tested only in PBEsol or r²SCAN, so a state that is left out might be held with the Fermi level between r²SCAN's band edge and HSE06's. A hole or an electron in a wide orbital that is made of a band's own states is taken to move with that band's edge from r²SCAN to HSE06. The formation energies above include that change, which is 0.42 eV for interstitial N (+, spin 1), 1.68 eV for C on O (2+), 0.42 eV for C on O (+, spin 1/2), 0.84 eV for C on N (+), 0.84 eV for H on C (+), 0.84 eV for O on H (+), 0.84 eV for N on F (2+), 0.84 eV for N on F (+, spin 1/2), 0.84 eV for F on C (+), 0.77 eV for C on H (3−), 0.77 eV for C on O (2−) and 0.77 eV for H on N (2−).", "The remaining notes are on the crystal's structure and ground state.", "Its volume ends 7% smaller than in the measured structure from which it began. The calculation leaves out thermal and zero-point expansion."]}, "run_times": {"this_property": ["Our DFT code, r²SCAN single point, 2 runs (36 atoms): 6 s (36 k-points) and 13 s (120 k-points) on 16 vCPUs (AMD EPYC).", "Our DFT code, r²SCAN single point with band energies, 4 runs (36 atoms): from 9 s (60 k-points, bands at 4 k-points) to 16 s (36 k-points, bands at 106 k-points) on 16 vCPUs, summing to 53 s.", "Our DFT code, HSE06 single point with band energies (36 atoms, 36 k-points, bands at 7 k-points): 2.0 min on 32 vCPUs (Intel Xeon).", "Our DFT code, r²SCAN DFPT Γ-point phonons, permittivity and Born charges with their ground state (36 atoms, 36 k-points, further k-points of its own for the field's response): 62 s on 16 vCPUs (Intel Xeon).", "pydefect, finite-size charge corrections, 570 runs: 2 to 3 s each on 4 vCPUs, summing to 21 min.", "Our DFT code, r²SCAN DFPT permittivity and Born charges with their ground state (36 atoms, 36 k-points, further k-points of its own for the field's response): 21 s on 16 vCPUs (Intel Xeon).", "Our DFT code, RPA@r²SCAN dielectric matrix at one q-point with its ground state (36 atoms, 2 k-points, 1,530 empty bands, 150 eV screening cutoff): 57 s on 16 vCPUs (Intel Xeon).", "Our DFT code, DD-RSH-CAM single point (36 atoms, 36 k-points): 97 s on 32 vCPUs (Intel Xeon).", "Our DFT code, DD-RSH-CAM's screened stand-in single point with band energies (36 atoms, 36 k-points, bands at 6 k-points): 97 s on 32 vCPUs (AMD EPYC).", "Its runs, timed or not, include those on the perfect crystal, and any on an element, but not those behind its hull of competing phases."]}}